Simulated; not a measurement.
{"formula": "LiRhSn4", "space_group": "I4/mcm", "property": "orbital make-up of the electronic states", "method": {"name": "r²SCAN, with Löwdin's projections of the states", "program": "our DFT code", "known_error": "In our tests on 61 crystals, our DFT code and VASP agreed within 0.05 eV on a centre and 1 point on a share nine times in ten, but another choice of orbitals often changes a share by 10 to 60% of itself, and typically moves a centre by 0.1 eV, or by 0.3 for an early metal's d and 0.7 for a metal's p."}, "notes": ["Our DFT code projects the states on free atoms' orbitals, made orthogonal by Löwdin's method, and our own script averages over energy, so counts and shares are approximate.", "A shell's centre is the mean energy of the middle 80% of its filled states, over all its element's atoms, and its marks are the means around their 10% and 90% points. Its count includes its share of the bonds, so a formally empty shell has one too.", "Energies are from the Fermi level, and states are counted down to −12 eV, or −17 for Sn 5s and Sn 5p. A shell may have gaps between its marks, so its centre is a mean and needn't be a level. Weight in a distant band can pull a mark far out, and the centre too.", "Densities of states are of both spins, and are converged to about 5%, except beside narrow peaks and in dips. Those at the Fermi level are averaged over about 0.1 eV, so beside a steep edge they take in its tail.", "The rest of the states lies in shells that aren't named, such as most elements' outer s, or in no orbital, as between the atoms. Most metals' empty p shells aren't projected on, so their neighbours' counts and shares take in part of that weight.", "These states are calculated without spin–orbit coupling, which would split Sn 5p."], "structure": {"cell": {"a": 6.639, "c": 11.406}, "sites": [["Li", "4c", 0, 0, 0], ["Rh", "4a", 0, 0, 0.25], ["Sn", "16l", 0.1594, 0.6594, 0.1362]], "relaxed_in": "r²SCAN", "starting_structure": "a measured one from the Crystallography Open Database"}, "values": {"filled_shells": {"Rh 4d": {"electrons_per_atom": 8.4, "centre_eV": -2.97, "lower_mark_eV": -4.8, "upper_mark_eV": -1.6}, "Sn 5s": {"electrons_per_atom": 1.5, "centre_eV": -7.29, "lower_mark_eV": -10.4, "upper_mark_eV": -2.5}, "Sn 5p": {"electrons_per_atom": 2.6, "centre_eV": -3.47, "lower_mark_eV": -8.3, "upper_mark_eV": -0.9}}, "states_at_the_fermi_level_per_eV_per_atom": 0.2, "mean_states_per_eV_per_atom_in_ranges_from_the_fermi_level": {"−1.5 to 0 eV": 0.36, "−0.3 to 0 eV": 0.24, "0 to 0.3 eV": 0.23, "0 to 1.5 eV": 0.39}, "shares_at_the_fermi_level_percent": {"Sn 5p": 49, "Rh 4d": 26, "Sn 5s": 21, "the rest": 4}, "states_at_the_fermi_level_per_eV_per_atom_of_its_element": {"Rh 4d": 0.32, "Sn 5s": 0.065, "Sn 5p": 0.15}}, "ground_state": {"method": "r²SCAN", "program": "our DFT code", "energy_above_hull_meV_per_atom": 0, "magnetic_order": "none"}, "notes_on_the_results": {"notes": ["Within 1.5 eV of the Fermi level the density of states, per eV and atom and averaged over about 0.1 eV, is highest (0.57) at +1.25 eV. Within 1.5 eV of the Fermi level it is lowest (0.19) at −0.05 eV."]}, "run_times": {"this_property": ["Our DFT code, r²SCAN single point with density of states (12 atoms, 6×6×6 k-mesh, 12×12×12 k-mesh for the density of states): 23 s on 16 vCPUs (AMD EPYC)."]}}